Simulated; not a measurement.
{"formula": "LaV2Al20", "space_group": "Fd-3m", "property": "surface energy and work function", "of": {"face": "(1 0 0)", "terminations": ["4 Al, with Al at 0.66 Å beneath it as cut", "2 Al, with LaAl4 at 0.70 Å beneath it as cut"]}, "method": {"name": "r²SCAN on a slab", "program": "dft", "known_error": "In our r²SCAN tests, work functions were 0.2 eV too low on average and up to 0.7 (37 faces of 16 crystals), and five elements' mean surface energies within 21% of measurement; compounds' are untested."}, "notes": ["The surface stress is rough: in our test on one face of a metal, it went from 0.8 to 1.9 N/m with the mesh and the thickness.", "The slab's two sides differ, so its energy and stress are their means, and any pair of numbers is in the order of the terminations.", "The slab is bare and stoichiometric. A learned potential (PET-OMat) chose its cut and starting positions, from which r²SCAN relaxed it, with its middle held. A reconstruction may have been missed, and no other thickness was tried."], "structure": {"origin_choice": 2, "cell": {"a": 14.488}, "sites": [["La", "8a", 0.125, 0.125, 0.125], ["V", "16d", 0.5, 0.5, 0.5], ["Al", "16c", 0, 0, 0], ["Al", "48f", 0.4874, 0.125, 0.125], ["Al", "96g", 0.0584, 0.0584, 0.3268]], "relaxed_in": "r²SCAN", "starting_structure": "a measured one from the Crystallography Open Database", "slab": {"atoms": 92, "thickness_A": 14.5, "surface_cell": {"a": 10.24, "b": 10.24, "gamma": 90.0}}}, "values": {"mean_surface_energy_J_per_m2": 1.2, "work_function_eV": [4.34, 4.02], "mean_tensile_surface_stress_averaged_over_directions_N_per_m": 2.4, "outer_atoms_move_out_from_slab_middle_A": [{"Al": -0.04}, {"Al": 0.04}]}, "ground_state": {"method": "r²SCAN", "program": "dft", "energy_above_hull_meV_per_atom": 0, "magnetic_order": "none"}, "notes_on_the_results": {"notes": ["The cut breaks 36.2 Al–Al (2.70 to 3.11 Å), 9.5 La–Al (3.14 to 3.23 Å) and 5.7 V–Al (2.57 to 2.78 Å) bonds per nm², for the two new faces together.", "Another cut of this face gives 1.25 J/m², as the mean of its two sides."]}, "run_times": {"this_property": ["The learned potential PET-OMat, first guess at the structure, which DFT may not use (46 atoms): 13 s on 4 vCPUs (AMD EPYC).", "The learned potential PET-OMat, screening and relaxations of candidate slabs, 4 runs: from 66 s (at most 112 atoms, 1 face) to 4.2 min (at most 200 atoms, 4 faces) on 16 vCPUs (AMD EPYC), summing to 8.8 min.", "r²SCAN relaxation in a fixed cell, 6 runs (92 atoms, cell with vacuum): from 47 s (16 k-points, 5 steps) to 3.1 min (16 k-points, 9 steps) on 16 vCPUs (AMD EPYC), summing to 8.6 min.", "r²SCAN single point, 9 runs: from 46 s (92 atoms, 36 k-points, cell with vacuum) to 1.8 min (46 atoms, 312 k-points) on 16 vCPUs (AMD EPYC), summing to 11 min.", "Together these used 7.6 vCPU-hours.", "These runs were for 6 cuts of its faces together."]}}